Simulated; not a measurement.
{"defect": "a vacancy of Si", "passivant": "H", "place": "3.1 Å into the Si from interface 1, the upper (001) face of Si under HfSiO₄", "stack": "HfSiO₄ on Si(001)", "series": ["H at one Si vacancy (at Si87, a vacancy of Si) in a stack of HfSiO₄ on Si(001), by the number of passivating atoms"], "model": "The clean cell has 234 atoms and is 10.9 × 10.9 Å in the plane. It repeats 17 Å of Si and 16 Å of amorphous HfSiO₄, with no vacuum. The cell is a periodic stack of 17 Å of Si(001), at its own r²SCAN lattice in the plane, and 16 Å of amorphous HfSiO₄, of about 5.5 g/cm³. The channel's two faces have 24 Si–O and 4 Si–H bonds, and 2 Si–Si between their own atoms. The film has just enough oxygen to close every shell. The learned potentials NEP89 and PET-MAD melted the film and cooled it over about 160 ps, with restraints that kept the faces' chosen bonds, the layers and a small dipole, and kept it from crystallising. It was chosen from several such quenches for a clean gap and a weak field in the channel, in r²SCAN. r²SCAN made and undid 24 defects in it, to let it settle, and relaxed its atoms and its period. A real interface has many local structures, and this is only one model.", "method": "Plane-wave PAW DFT in our DFT code, with waves that fade out about a cutoff of 510 eV and end at 561, the one k-point (¼, ¼, ¼) and 0.01 eV of Gaussian smearing. The meta-GGA r²SCAN and the screened hybrid HSE06 each relaxed all the atoms, at a fixed lattice. The learned potential PET-MAD, which knows no charge, relaxed 70 starts of the bare defect and 46 with the passivant, and proposed their forms. Rough neutral single points, and then the relaxed states' orbitals, suggested which charges could be stable with the Fermi level between about -0.3 and 1.4 eV on HSE06's scale below. No charge past ±4 was tried, nor past ±2 in a cell that differs from the clean one only by an O atom or an added H. r²SCAN relaxed the likeliest forms, and any that were built by rule, with the charge +2, +1, 0, −1, −2, −3 or −4 when bare and +3, +2, +1, 0, −1, −2, −3 or −4 with the passivant. In each charge that the bare defect or the passivated one held, it also relaxed any new form among the lowest two that another learned potential found from those forms and 32 or more distortions. For the bare and the passivated defect that search had two rounds, whose starts and forms are counted together, repeats included. The second had more and other distortions, and handed up to twice as many forms to r²SCAN. In the end, in the model of the images, one Gaussian and its dipole were replaced, unless that gave a lower energy, by three Gaussian charges of either sign, at the defect's centre and 4 Å above and below it, which add up to its own and are fitted to the far atoms' potential. The forms were then ranked again. HSE06 relaxed the lowest of them, and further starts. Each charge's lowest state was then solved again with a free spin and a search for lower electronic states. A charge counts only if it stays at the defect, and its periodic images are removed by this study's own solution of Komsa and Pasquarello's model for layered dielectrics. The single points are only of the charges that HSE06 holds. So small a cell can't show a shallow level. A layer's band edges are calculated apart, in the same functional on a k-mesh, and lined up by the potential at its inner atoms. They are the bulk material's, and lack a thin layer's confinement, though a monolayer's are those of the lone sheet. A crystal's have r²SCAN's shift from spin–orbit coupling, which nothing else has, and a glass's lie in the tails of its bands. No energy has vibrations or temperature.", "known_errors": "Against 10 measured activation energies of H₂'s reaction with dangling bonds and of the H's loss, with zero-point terms, HSE06 was 0.35 eV off on average (16% of their size). That missed our marks, but beat predicting no change between like cases. The others' mean misses were: HISS 0.36 eV (17%), r²SCAN 0.39 eV (18%). At the Si and Ge of a channel, its barriers counted from H₂ in the gas were on average 0.33 eV too low (21%), and its energies to free an H atom 0.48 eV too high (18%). Some of the measured barriers count from H₂ dissolved in the oxide, which could move that first error by 0.1 eV (6%) either way. Those are all in Si, SiGe, SiC or SiO₂, and no other material's, passivant's or step's energy was checked. r²SCAN's anharmonic X–H stretches were on average 2.6% from 12 measured ones, some of them on free surfaces. That failed our check, as it did no better between like cases than predicting no change. Against 10 measured levels of dangling bonds at Si and SiC under SiO₂, HSE06 was 0.58 eV off on average (28% of the gap). That failed our check, as it did no better between like cases than predicting no change. On Si its +1/0 levels were on average 0.31 eV too low (28%), and its 0/−1 levels 0.13 eV too high (12%). On SiC those of a C adatom over a second-layer C, which may not be the measured centre, were 2.01 eV too high (62%). Against 46 measured levels of main-group defects in bulk crystals, placed in the middle of such stacks' channels, HSE06 gave a value for 43, and was 0.13 eV off on average (7% of the gap). That missed our marks, but beat predicting no change between like cases. Against 24 measured levels of transition metals placed likewise, HSE06 was 0.18 eV off on average (13% of the gap). That passed our check. Against 9 measured levels in insulators, which are less surely assigned, HSE06 gave a value for 7, and was 0.54 eV off on average (8% of the insulator's calculated gap), mostly too low. That missed our marks, but beat predicting no change between like cases. Against 36 measured valence offsets at insulators, HSE06 was 0.73 eV off on average (36% of their size), mostly too low. That missed our marks, but beat predicting no change between like cases. HSE06's isotropic hyperfine couplings were a median of 22% from 9 measured ones. That missed our marks, but beat predicting no change between like cases. A 4×4 k-mesh moved r²SCAN's formation energies of seven defects by up to 0.03 eV (about 1%) in a stack on Si that is 12 Å wide, and a Si vacancy's by 0.18 eV (about 5%) in one of 11 Å. The search for forms had one round unless the method says two, and it can miss a lower one, above all in a glass. After one round, a harder search put some charge over 0.1 eV lower in r²SCAN in 18 of 70 random defects, by 0.55 eV on average (19% of those formation energies) and up to 1.3. After two, a third round did so in 8 of 50 others, by 0.47 eV on average (23% of those formation energies) and up to 1.0. A state with fewer than two unpaired electrons had our DFT code's light search for lower electronic states, and its standard one lowered none of 180 such states. In 139 defects, VASP's r²SCAN levels on the same structures differed by 0.02 eV on average (0.8% of the first layer's HSE06 gap). In 73 cases drawn at random, a wider search from another seed found a passivated form over 0.1 eV lower in r²SCAN for 21, by up to 3.44 eV (74% of its binding energy). In 69 cases, VASP's r²SCAN binding energy on the same structures differed by 0.03 eV on average (0.5%).", "notes": ["The lone interstitial: In HSE06's charge +1 it brings the new bonds Si44–H235 and Si55–H235. In HSE06's charge −1 it brings the new bond Si44–H235.", "Where a charge has rebonded, that goes into its binding and reaction energies too.", "At a level outside the gap of Si, one of the two charges would in time give its carrier to those bands. It stays at the defect here, since this thin cell's gap is wider or its own atoms hold it.", "Bare: In r²SCAN charge −2 lies 0.38 eV lower, by its relaxation alone, once the defect has moved to a site nearby, which isn't counted here.", "Bare: In HSE06 these atoms have left their sites in the clean stack, by up to 2.2 Å: in charge 0 and −1, Si92 and Si103. The energies and levels of such a charge include that rearrangement.", "Bare: In HSE06's charge 0 and −1 one of the stack's own H atoms has left its bond (Si103–H114), which makes another defect. Its energy and levels include that reaction.", "With the passivant: In HSE06's charge +3 and +2 every held start rebonded, so that the defect left the site at which it was made, or spread into the glass. A level to a charge that stayed includes that rearrangement, which needn't be undone when the carrier returns.", "With the passivant: In r²SCAN charge −2 lies 0.27 eV lower, by its relaxation alone, once the defect has moved to a site nearby, which isn't counted here.", "With the passivant: In r²SCAN charge −3 lies 0.39 eV lower, by its relaxation alone, once the defect has moved to a site nearby, which isn't counted here.", "With the passivant: In HSE06 these atoms have left their sites in the clean stack, by up to 1.5 Å: in charge −1, Si92. The energies and levels of such a charge include that rearrangement.", "With the passivant: In HSE06's charge +3 and +2 the defect's rebonding has left Si84 short of a bond, about 4 Å away and 3.2 Å into the Si from interface 1, the upper (001) face of Si under HfSiO₄. In charge +2 an unpaired electron is centred there. In HSE06's charge +3 and +2 the defect's rebonding has left Si100 short of a bond, about 4 Å away and 0.5 Å into the Si from interface 1, the upper (001) face of Si under HfSiO₄. A carrier on such an atom counts as staying at the defect, but the place given doesn't follow it there.", "With the passivant: In charge +3 it lies 1.9 Å into the Si from interface 1, the upper (001) face of Si under HfSiO₄.", "With the passivant: In charge +2 it lies 1.9 Å into the Si from interface 1, the upper (001) face of Si under HfSiO₄.", "Bare: In a separate study of the same states, a cell of twice the area moved HSE06's level 0/−1 by +0.12 eV (11% of the gap). So the levels aren't converged to better than that."], "conventions": "Edges, levels and orbitals count from each functional's own valence edge of Si, where that layer comes nearest to the bare defect, though a lone interstitial inside that layer counts from the edge at its own place. A built-in field makes that edge vary with depth, which moves any energy that changes the charge. A binding energy is what it takes to remove the passivant, and a reaction energy is negative where passivation gives energy off. An energy at an edge or at mid-gap has the Fermi level there in Si, and each defect in its lowest held charge. Atoms keep their numbers in the clean stack, added ones follow those, and z runs across the layers. Each near atom is at its periodic image nearest the defect, so a bond may cross the cell's edge. An IAO charge is an atom's charge in our DFT code's intrinsic atomic orbitals.", "band_edges_eV": {"HSE06": {"Si": {"valence": 0.0, "conduction": 1.13}, "amorphous HfSiO₄": {"valence": -2.79, "conduction": 3.11}}, "HISS": {"Si": {"valence": 0.0, "conduction": 1.41}, "amorphous HfSiO₄": {"valence": -3.2, "conduction": 3.54}}, "TASK": {"Si": {"valence": 0.0, "conduction": 1.0}, "amorphous HfSiO₄": {"valence": -2.54, "conduction": 3.18}}, "r²SCAN": {"Si": {"valence": 0.0, "conduction": 0.76}, "amorphous HfSiO₄": {"valence": -2.24, "conduction": 2.51}}, "G₀W₀ from HSE06, in the bulk crystal, on HSE06's scale, with no like correction to the defect's levels": {"known_error": "G₀W₀'s edges aren't shown to be better than the hybrids'. It has no vertex terms or vibrations, its gap of Si is 1.41 eV, or 26% over the 1.12 measured at room temperature, and a start from r²SCAN made seven crystals' gaps 6 to 15% narrower.", "Si": {"valence": -0.55, "conduction": 0.86}}}, "binding_energy_eV": {"against a free H atom": {"with both in charge 0": {"HSE06": 1.89, "HISS": 1.88, "r²SCAN": 2.01}, "with both in charge −1": {"HSE06": 2.5, "HISS": 2.53, "r²SCAN": 2.46}, "at the valence edge": {"HSE06": 2.12, "HISS": 2.22, "r²SCAN": 2.07}, "at mid-gap": {"HSE06": 1.89, "HISS": 1.88, "r²SCAN": 2.01}, "at the conduction edge": {"HSE06": 2.27, "HISS": 2.24, "r²SCAN": 2.19}}, "against interstitial H, as found at one place 7.9 Å into the Si": {"at the valence edge, where HSE06 gives that the charge +1": {"HSE06": 0.72, "r²SCAN": 0.8}, "at mid-gap, where HSE06 gives that the charge +1": {"HSE06": 1.06, "r²SCAN": 1.12}, "at the conduction edge, where HSE06 gives that the charge −1": {"HSE06": 1.3, "r²SCAN": 1.27}}}, "reaction_energy_at_mid-gap_eV": {"exchanging atoms with H₂ molecules": {"HSE06": 0.38, "HISS": 0.38, "r²SCAN": 0.32}}, "effect on the gap of Si": {"bare, it is neutral across the gap; with the passivant, it has a deep level in the gap": ["HSE06", "HISS", "TASK", "r²SCAN"]}, "lowest_held_charges_as_the_Fermi_level_rises_through_that_gap": {"bare": {"HSE06": ["0"], "HISS": ["0"], "TASK": ["0"], "r²SCAN": ["0"]}, "passivated": {"HSE06": ["+1", "0", "−1"], "HISS": ["+1", "0", "−1"], "TASK": ["+1", "0", "−1"], "r²SCAN": ["+1", "0", "−1"]}}, "charge_transition_levels_eV": {"passivated": {"+3/+2, which are never the lowest together in HSE06": {"HSE06": -0.45, "HISS": -0.29}, "+3/+1": {"HSE06": -0.54, "HISS": -0.29}, "+2/+1, which are never the lowest together in HSE06": {"HSE06": -0.64, "HISS": -0.28, "TASK": -1.27, "r²SCAN": -1.05}, "+1/0": {"HSE06": 0.23, "HISS": 0.35, "TASK": 0.06, "r²SCAN": 0.06}, "0/−1": {"HSE06": 0.75, "HISS": 1.04, "TASK": 0.7, "r²SCAN": 0.59}}}, "agreement_of_the_functionals": {"spread_of_the_binding_energy_at_mid-gap": "0.13 eV, or 7% of HSE06's binding energy", "all_give_the_reaction_with_the_elements_one_sign": true}, "bare_at_mid-gap_in_HSE06": [{"charge": "0", "net_spin_moment_mu_B": 0, "atoms": [{"atom": "Si76", "bonds_angstrom": {"Si68": 2.342, "Si82": 2.349, "Si69": 2.385, "Si92": 2.416}, "bond_angles_degrees": [93.3, 103.1, 109.2, 109.7, 115.5, 125.1], "iao_charge": 0.01, "iao_charge_in_the_clean_stack": 0.0}, {"atom": "Si92", "bonds_angstrom": {"Si103": 2.283, "Si79": 2.373, "Si76": 2.416, "Si84": 2.522}, "bond_angles_degrees": [103.8, 108.1, 108.3, 110.4, 111.1, 114.6], "iao_charge": 0.0, "iao_charge_in_the_clean_stack": -0.09}, {"atom": "Si79", "bonds_angstrom": {"Si71": 2.315, "Si88": 2.343, "Si92": 2.373, "Si72": 2.395}, "bond_angles_degrees": [94.4, 105.0, 110.3, 110.9, 112.8, 123.4], "iao_charge": 0.0, "iao_charge_in_the_clean_stack": 0.01}, {"atom": "Si95", "bonds_angstrom": {"Si101": 2.332, "Si104": 2.344, "Si86": 2.404, "Si103": 2.429}, "bond_angles_degrees": [60.0, 88.1, 116.8, 121.0, 122.0, 128.1], "iao_charge": -0.17, "iao_charge_in_the_clean_stack": -0.12}, {"atom": "Si100", "bonds_angstrom": {"O111": 1.627, "O105": 1.732, "Si103": 2.406, "Si91": 2.46}, "bond_angles_degrees": [93.3, 94.3, 104.1, 114.0, 119.4, 127.5], "iao_charge": 0.99, "iao_charge_in_the_clean_stack": 1.0}, {"atom": "Si93", "bonds_angstrom": {"H114": 1.495, "Si88": 2.369, "Si85": 2.384, "Si102": 2.416}, "bond_angles_degrees": [100.9, 103.7, 106.4, 108.1, 113.8, 122.5], "iao_charge": 0.0, "iao_charge_in_the_clean_stack": -0.1}, {"atom": "Si103", "bonds_angstrom": {"Si92": 2.283, "Si104": 2.387, "Si100": 2.406, "Si95": 2.429}, "bond_angles_degrees": [58.3, 100.4, 105.7, 115.1, 129.1, 130.5], "iao_charge": -0.14, "iao_charge_in_the_clean_stack": 0.06}, {"atom": "H114", "bonds_angstrom": {"Si93": 1.495}, "iao_charge": -0.07, "iao_charge_in_the_clean_stack": -0.05}], "distances_across_the_defect_angstrom": {"Si92–Si79": 2.37, "Si76–Si92": 2.42, "Si76–Si79": 3.77, "Si92–Si95": 3.98, "Si76–Si95": 4.45, "Si79–Si95": 4.69}, "new_bonds_angstrom": {"Si76–Si92": 2.42, "Si79–Si92": 2.37, "Si93–H114": 1.5, "Si95–Si103": 2.43, "Si100–Si103": 2.41}, "broken_bonds_angstrom": {"Si92–Si100": 3.6, "Si93–Si103": 4.3, "Si103–H114": 3.24}, "largest_move_of_a_host_atom_angstrom": {"within 5 Å": 2.23, "beyond": 0.42}, "included_correction_for_periodic_images_eV": 0.0}], "passivated_in_HSE06": [{"charge": "+3", "net_spin_moment_mu_B": 0, "atoms": [{"atom": "H235", "bonds_angstrom": {"Si95": 1.612, "Si104": 1.709}, "bond_angles_degrees": [128.8], "iao_charge": -0.11}, {"atom": "Si76", "bonds_angstrom": {"Si82": 2.342, "Si68": 2.364, "Si69": 2.392, "Si92": 2.477}, "bond_angles_degrees": [100.9, 106.8, 107.2, 111.6, 113.7, 115.6], "iao_charge": 0.03, "iao_charge_in_the_clean_stack": 0.0}, {"atom": "Si92", "bonds_angstrom": {"Si79": 2.363, "Si95": 2.374, "Si103": 2.459, "Si76": 2.477}, "bond_angles_degrees": [95.8, 96.9, 99.3, 101.6, 116.6, 147.6], "iao_charge": -0.08, "iao_charge_in_the_clean_stack": -0.09}, {"atom": "Si79", "bonds_angstrom": {"Si88": 2.34, "Si72": 2.343, "Si71": 2.353, "Si92": 2.363}, "bond_angles_degrees": [104.3, 107.9, 109.2, 109.7, 111.9, 113.6], "iao_charge": 0.02, "iao_charge_in_the_clean_stack": 0.01}, {"atom": "Si95", "bonds_angstrom": {"H235": 1.612, "Si86": 2.358, "Si92": 2.374, "Si101": 2.387}, "bond_angles_degrees": [100.1, 106.4, 109.1, 110.5, 111.1, 118.6], "iao_charge": 0.14, "iao_charge_in_the_clean_stack": -0.12}, {"atom": "Si84", "bonds_angstrom": {"Si89": 2.297, "Si74": 2.303, "Si75": 2.315}, "bond_angles_degrees": [115.9, 116.1, 118.7], "iao_charge": 0.15, "iao_charge_in_the_clean_stack": 0.01}, {"atom": "Si100", "bonds_angstrom": {"O111": 1.538, "O105": 1.602, "Si91": 2.28}, "bond_angles_degrees": [115.6, 116.4, 124.9], "iao_charge": 1.31, "iao_charge_in_the_clean_stack": 1.0}, {"atom": "Si104", "bonds_angstrom": {"O115": 1.594, "H235": 1.709, "Si96": 2.387, "Si103": 2.387}, "bond_angles_degrees": [98.7, 101.8, 104.6, 105.2, 120.6, 122.1], "iao_charge": 0.85, "iao_charge_in_the_clean_stack": 0.6}], "distances_across_the_defect_angstrom": {"Si92–Si79": 2.36, "Si92–Si95": 2.37, "Si76–Si92": 2.48, "Si76–Si95": 3.7, "Si76–Si79": 3.75, "Si79–Si95": 4.03}, "new_bonds_angstrom": {"Si76–Si92": 2.48, "Si79–Si92": 2.36, "Si92–Si95": 2.37, "Si95–H235": 1.61, "Si104–H235": 1.71, "O174–Hf196": 2.25}, "broken_bonds_angstrom": {"Si84–Si92": 4.21, "Si92–Si100": 4.02, "Si95–Si104": 2.99, "O105–Hf196": 3.27, "O111–Hf196": 3.43}, "largest_move_of_a_host_atom_angstrom": {"within 5 Å": 2.19, "beyond": 1.08}, "localised_orbitals": [{"eV": -0.21, "spin": "down", "filling": 0.0, "share_on_the_near_atoms": 0.54, "largest_shares": {"Si84": 0.31}}, {"eV": -0.05, "spin": "up", "filling": 0.0, "share_on_the_near_atoms": 0.63, "largest_shares": {"Si84": 0.37}}, {"eV": 0.61, "spin": "down", "filling": 0.0, "share_on_the_near_atoms": 0.62, "largest_shares": {"Si92": 0.08, "Si104": 0.07, "Si95": 0.07, "Si103": 0.06}}], "included_correction_for_periodic_images_eV": 0.53}, {"charge": "+2", "net_spin_moment_mu_B": 1, "atoms": [{"atom": "H235", "bonds_angstrom": {"Si95": 1.614, "Si104": 1.71}, "bond_angles_degrees": [128.5], "iao_charge": -0.12}, {"atom": "Si76", "bonds_angstrom": {"Si82": 2.343, "Si68": 2.365, "Si69": 2.391, "Si92": 2.476}, "bond_angles_degrees": [100.8, 106.9, 107.8, 111.5, 113.3, 115.6], "iao_charge": 0.02, "iao_charge_in_the_clean_stack": 0.0}, {"atom": "Si92", "bonds_angstrom": {"Si79": 2.366, "Si95": 2.377, "Si103": 2.449, "Si76": 2.476}, "bond_angles_degrees": [96.0, 96.7, 99.3, 101.6, 116.2, 147.8], "iao_charge": -0.07, "iao_charge_in_the_clean_stack": -0.09}, {"atom": "Si79", "bonds_angstrom": {"Si88": 2.34, "Si72": 2.344, "Si71": 2.355, "Si92": 2.366}, "bond_angles_degrees": [104.4, 107.7, 109.5, 110.0, 111.4, 113.6], "iao_charge": 0.02, "iao_charge_in_the_clean_stack": 0.01}, {"atom": "Si95", "bonds_angstrom": {"H235": 1.614, "Si86": 2.354, "Si92": 2.377, "Si101": 2.387}, "bond_angles_degrees": [100.2, 106.4, 108.5, 110.6, 111.5, 118.6], "iao_charge": 0.13, "iao_charge_in_the_clean_stack": -0.12}, {"atom": "Si84", "bonds_angstrom": {"Si74": 2.331, "Si89": 2.331, "Si75": 2.342}, "bond_angles_degrees": [109.1, 109.5, 111.3], "iao_charge": -0.04, "iao_charge_in_the_clean_stack": 0.01}, {"atom": "Si100", "bonds_angstrom": {"O111": 1.543, "O105": 1.605, "Si91": 2.28}, "bond_angles_degrees": [114.2, 116.7, 124.9], "iao_charge": 1.3, "iao_charge_in_the_clean_stack": 1.0}, {"atom": "Si104", "bonds_angstrom": {"O115": 1.603, "H235": 1.71, "Si96": 2.387, "Si103": 2.392}, "bond_angles_degrees": [98.9, 101.3, 105.1, 105.2, 120.5, 121.9], "iao_charge": 0.82, "iao_charge_in_the_clean_stack": 0.6}], "distances_across_the_defect_angstrom": {"Si92–Si79": 2.37, "Si92–Si95": 2.38, "Si76–Si92": 2.48, "Si76–Si95": 3.7, "Si76–Si79": 3.75, "Si79–Si95": 4.03}, "new_bonds_angstrom": {"Si76–Si92": 2.48, "Si79–Si92": 2.37, "Si92–Si95": 2.38, "Si95–H235": 1.61, "Si104–H235": 1.71, "O174–Hf196": 2.26}, "broken_bonds_angstrom": {"Si84–Si92": 3.9, "Si92–Si100": 3.99, "Si95–Si104": 2.99, "O105–Hf196": 3.26, "O111–Hf196": 3.4}, "largest_move_of_a_host_atom_angstrom": {"within 5 Å": 2.19, "beyond": 1.08}, "hirshfeld_spins": {"Si84": 0.49}, "hyperfine_couplings_MHz": [{"atom": "Si84", "isotope": "Si-29", "isotropic": -240.2, "principal_values": [-362.3, -179.3, -179.1]}, {"atom": "Si92", "isotope": "Si-29", "isotropic": -39.9, "principal_values": [-41.8, -39.5, -38.3]}, {"atom": "Si81", "isotope": "Si-29", "isotropic": -28.1, "principal_values": [-38.7, -23.3, -22.2]}, {"atom": "Si66", "isotope": "Si-29", "isotropic": -24.3, "principal_values": [-35.2, -19.4, -18.4]}], "localised_orbitals": [{"eV": 0.45, "spin": "down", "filling": 0.0, "share_on_the_near_atoms": 0.71, "largest_shares": {"Si84": 0.35}}, {"eV": 0.85, "spin": "up", "filling": 0.0, "share_on_the_near_atoms": 0.62, "largest_shares": {"Si104": 0.08, "Si95": 0.08, "Si92": 0.07, "Si103": 0.06}}, {"eV": 0.88, "spin": "down", "filling": 0.0, "share_on_the_near_atoms": 0.63, "largest_shares": {"Si104": 0.08, "Si92": 0.08, "Si95": 0.07, "Si103": 0.06}}], "included_correction_for_periodic_images_eV": 0.25}, {"charge": "+1", "net_spin_moment_mu_B": 0, "atoms": [{"atom": "H235", "bonds_angstrom": {"Si95": 1.507}, "iao_charge": -0.1}, {"atom": "Si76", "bonds_angstrom": {"Si68": 2.355, "Si82": 2.383, "Si69": 2.468}, "bond_angles_degrees": [97.7, 104.0, 107.0], "iao_charge": 0.01, "iao_charge_in_the_clean_stack": 0.0}, {"atom": "Si92", "bonds_angstrom": {"Si103": 2.41, "Si84": 2.421, "Si100": 2.482}, "bond_angles_degrees": [98.1, 103.7, 110.6], "iao_charge": -0.09, "iao_charge_in_the_clean_stack": -0.09}, {"atom": "Si79", "bonds_angstrom": {"Si71": 2.3, "Si88": 2.313, "Si72": 2.326}, "bond_angles_degrees": [113.7, 115.9, 119.3], "iao_charge": 0.16, "iao_charge_in_the_clean_stack": 0.01}, {"atom": "Si95", "bonds_angstrom": {"H235": 1.507, "Si101": 2.354, "Si86": 2.377, "Si104": 2.402}, "bond_angles_degrees": [93.9, 94.4, 94.9, 113.4, 117.9, 126.9], "iao_charge": -0.05, "iao_charge_in_the_clean_stack": -0.12}], "distances_across_the_defect_angstrom": {"Si76–Si92": 2.67, "Si92–Si79": 3.73, "Si92–Si95": 3.74, "Si76–Si79": 3.94, "Si76–Si95": 4.13, "Si79–Si95": 4.57}, "new_bonds_angstrom": {"Si95–H235": 1.51}, "largest_move_of_a_host_atom_angstrom": {"within 5 Å": 0.98, "beyond": 0.19}, "localised_orbitals": [{"eV": 0.43, "spin": "both", "filling": 0.0, "share_on_the_near_atoms": 0.58, "largest_shares": {"Si79": 0.35}}, {"eV": 1.23, "spin": "both", "filling": 0.0, "share_on_the_near_atoms": 0.51, "largest_shares": {"Si76": 0.12, "Si92": 0.09, "Si69": 0.06, "Si58": 0.04}}], "included_correction_for_periodic_images_eV": 0.01}, {"charge": "0", "net_spin_moment_mu_B": 1, "atoms": [{"atom": "H235", "bonds_angstrom": {"Si95": 1.508}, "iao_charge": -0.09}, {"atom": "Si76", "bonds_angstrom": {"Si68": 2.36, "Si82": 2.37, "Si69": 2.48, "Si92": 2.631}, "bond_angles_degrees": [97.5, 101.1, 101.7, 103.0, 106.8, 143.1], "iao_charge": 0.02, "iao_charge_in_the_clean_stack": 0.0}, {"atom": "Si92", "bonds_angstrom": {"Si103": 2.398, "Si84": 2.426, "Si100": 2.458, "Si76": 2.631}, "bond_angles_degrees": [98.9, 99.1, 103.1, 103.5, 111.0, 139.8], "iao_charge": -0.07, "iao_charge_in_the_clean_stack": -0.09}, {"atom": "Si79", "bonds_angstrom": {"Si71": 2.32, "Si88": 2.324, "Si72": 2.338}, "bond_angles_degrees": [109.1, 110.2, 113.8], "iao_charge": -0.07, "iao_charge_in_the_clean_stack": 0.01}, {"atom": "Si95", "bonds_angstrom": {"H235": 1.508, "Si101": 2.354, "Si86": 2.379, "Si104": 2.4}, "bond_angles_degrees": [94.1, 94.3, 94.5, 113.9, 118.2, 126.2], "iao_charge": -0.05, "iao_charge_in_the_clean_stack": -0.12}], "distances_across_the_defect_angstrom": {"Si76–Si92": 2.63, "Si92–Si79": 3.54, "Si76–Si79": 3.73, "Si92–Si95": 3.74, "Si76–Si95": 4.1, "Si79–Si95": 4.37}, "new_bonds_angstrom": {"Si76–Si92": 2.63, "Si95–H235": 1.51}, "largest_move_of_a_host_atom_angstrom": {"within 5 Å": 0.98, "beyond": 0.22}, "hirshfeld_spins": {"Si79": 0.45}, "hyperfine_couplings_MHz": [{"atom": "Si79", "isotope": "Si-29", "isotropic": -252.1, "principal_values": [-371.4, -192.6, -192.4]}, {"atom": "Si92", "isotope": "Si-29", "isotropic": -67.9, "principal_values": [-72.2, -67.7, -63.8]}, {"atom": "Si78", "isotope": "Si-29", "isotropic": -19.0, "principal_values": [-30.0, -13.9, -13.0]}, {"atom": "Si71", "isotope": "Si-29", "isotropic": 2.3, "principal_values": [-2.6, 3.9, 5.7]}], "localised_orbitals": [{"eV": 0.07, "spin": "up", "filling": 1.0, "share_on_the_near_atoms": 0.51, "largest_shares": {"Si79": 0.23, "Si92": 0.04, "Si78": 0.04, "Si64": 0.04}}, {"eV": 1.13, "spin": "down", "filling": 0.0, "share_on_the_near_atoms": 0.6, "largest_shares": {"Si79": 0.31, "Si92": 0.05}}], "included_correction_for_periodic_images_eV": 0.0, "near_atoms_angstrom": {"H235": [0.31, 0.4, 0.33], "Si92": [-1.6, -1.25, 0.46], "Si95": [1.2, 1.07, 1.36], "Si76": [-1.73, 0.54, -1.47], "Si79": [1.04, -1.92, -1.82], "Si103": [0.04, -2.39, 1.78], "Si104": [1.87, -1.0, 2.37], "Si101": [-0.56, 2.28, 2.36], "Si86": [2.42, 2.32, -0.25], "Si100": [-2.72, 0.02, 2.24], "Si69": [-0.35, 2.05, -2.88], "O105": [-1.63, 1.11, 3.02], "Si82": [-3.06, 2.22, -0.44], "Si72": [2.4, -0.48, -3.05], "Si77": [0.96, 3.56, -1.6], "Si88": [2.38, -3.27, -0.48], "Si90": [-1.84, 3.65, 0.99], "Si84": [-3.0, -3.05, -0.35], "Si68": [-3.11, -0.55, -3.04], "Si71": [-0.36, -3.23, -3.12]}}, {"charge": "−1", "net_spin_moment_mu_B": 0, "atoms": [{"atom": "H235", "bonds_angstrom": {"Si79": 1.488}, "iao_charge": -0.11}, {"atom": "Si76", "bonds_angstrom": {"Si82": 2.343, "Si68": 2.375, "Si69": 2.434, "Si92": 2.48}, "bond_angles_degrees": [96.9, 101.3, 104.8, 107.5, 117.7, 125.6], "iao_charge": 0.02, "iao_charge_in_the_clean_stack": 0.0}, {"atom": "Si92", "bonds_angstrom": {"Si103": 2.406, "Si100": 2.445, "Si95": 2.469, "Si76": 2.48}, "bond_angles_degrees": [90.5, 98.2, 99.9, 103.4, 103.7, 151.5], "iao_charge": -0.04, "iao_charge_in_the_clean_stack": -0.09}, {"atom": "Si79", "bonds_angstrom": {"H235": 1.488, "Si88": 2.317, "Si72": 2.328, "Si71": 2.329}, "bond_angles_degrees": [101.3, 104.4, 109.0, 111.6, 111.6, 117.6], "iao_charge": 0.1, "iao_charge_in_the_clean_stack": 0.01}, {"atom": "Si95", "bonds_angstrom": {"Si101": 2.339, "Si104": 2.404, "Si86": 2.411, "Si92": 2.469}, "bond_angles_degrees": [87.3, 89.8, 110.5, 120.3, 120.5, 122.0], "iao_charge": -0.18, "iao_charge_in_the_clean_stack": -0.12}, {"atom": "Si84", "bonds_angstrom": {"Si89": 2.36, "Si75": 2.362, "Si74": 2.375}, "bond_angles_degrees": [98.3, 101.1, 102.1], "iao_charge": -0.27, "iao_charge_in_the_clean_stack": 0.01}], "distances_across_the_defect_angstrom": {"Si92–Si95": 2.47, "Si76–Si92": 2.48, "Si92–Si79": 3.6, "Si76–Si95": 3.89, "Si76–Si79": 3.94, "Si79–Si95": 4.4}, "new_bonds_angstrom": {"Si76–Si92": 2.48, "Si79–H235": 1.49, "Si92–Si95": 2.47}, "broken_bonds_angstrom": {"Si84–Si92": 3.33}, "largest_move_of_a_host_atom_angstrom": {"within 5 Å": 1.53, "beyond": 0.29}, "included_correction_for_periodic_images_eV": 0.05}], "hydrogen's_vibrations_in_r²SCAN": {"charge": "0", "stretches_with_only_that_bond's_atoms_moving_per_cm": [{"bond": "Si95–H235", "length_angstrom": 1.506, "with_H": {"harmonic": 2063, "anharmonic_fundamental": 1974}, "with_D": {"harmonic": 1484, "anharmonic_fundamental": 1438}}], "harmonic_modes_of_its_H_with_all_other_atoms_held_per_cm": [555, 671, 2031], "their_zero_point_energy_eV": {"H": 0.202, "D": 0.143}}, "higher_forms_with_the_passivant": {"charge +1": {"HSE06": [{"eV_higher": 0.05, "net_spin_moment_mu_B": 0, "new_bonds_angstrom": {"Si95–H235": 1.49}}], "r²SCAN": [{"eV_higher": 0.45, "net_spin_moment_mu_B": 0, "new_bonds_angstrom": {"Si76–Si92": 2.49, "Si79–H235": 1.49, "Si92–Si95": 2.41}, "broken_bonds_angstrom": {"Si84–Si92": 4.06, "O107–Hf172": 3.12, "O111–Hf196": 3.03}}, {"eV_higher": 0.64, "net_spin_moment_mu_B": 0, "new_bonds_angstrom": {"Si79–H235": 1.48}}, {"eV_higher": 0.86, "net_spin_moment_mu_B": 0, "new_bonds_angstrom": {"Si76–H235": 1.49}}]}, "charge 0": {"HSE06": [{"eV_higher": 0.14, "net_spin_moment_mu_B": 1, "new_bonds_angstrom": {"Si76–Si92": 2.48, "Si79–H235": 1.49, "Si92–Si95": 2.42}, "broken_bonds_angstrom": {"Si84–Si92": 3.75, "O111–Hf196": 2.97}}], "r²SCAN": [{"eV_higher": 0.08, "net_spin_moment_mu_B": 1, "new_bonds_angstrom": {"Si79–H235": 1.49}}, {"eV_higher": 0.21, "net_spin_moment_mu_B": 1, "new_bonds_angstrom": {"Si76–Si92": 2.49, "Si79–H235": 1.49, "Si92–Si95": 2.43}, "broken_bonds_angstrom": {"Si84–Si92": 3.73}}, {"eV_higher": 0.4, "net_spin_moment_mu_B": 1, "new_bonds_angstrom": {"Si92–H235": 1.49}}, {"eV_higher": 0.53, "net_spin_moment_mu_B": 1, "new_bonds_angstrom": {"Si76–H235": 1.48}}]}, "charge −1": {"HSE06": [{"eV_higher": 0.06, "net_spin_moment_mu_B": 0, "new_bonds_angstrom": {"Si76–Si92": 2.56, "Si79–H235": 1.49}}, {"eV_higher": 0.12, "net_spin_moment_mu_B": 0, "new_bonds_angstrom": {"Si76–Si92": 2.58, "Si95–H235": 1.51}}], "r²SCAN": [{"eV_higher": 0.07, "net_spin_moment_mu_B": 0, "new_bonds_angstrom": {"Si76–Si92": 2.61, "Si95–H235": 1.49}}, {"eV_higher": 0.43, "net_spin_moment_mu_B": 0, "new_bonds_angstrom": {"Si76–H235": 1.48}}, {"eV_higher": 0.53, "net_spin_moment_mu_B": 0, "new_bonds_angstrom": {"Si92–H235": 1.49}}]}}, "charges_tried_and_not_held_with_the_passivant": {"TASK": {"+3": "a hole lay in the stack's own filled states, wholly or in part"}, "r²SCAN": {"−4": "an electron lay in the stack's own empty states, wholly or in part"}}, "binding_energy_in_a_second_code_eV": {"about": "r²SCAN single points on the same structures, against a free H atom, with both cells in charge 0 and no correction for their images.", "VASP 6.6.1": 1.99, "our DFT code": 2.01}, "run_times": ["r²SCAN relaxation in our DFT code, 30 runs (233 to 235 atoms): 93 to 1,264 s each on 16 vCPUs (AMD EPYC, AMD EPYC 9755, Intel Xeon, Intel Xeon 6975P-C, Intel Xeon Platinum 8259CL).", "search of the defect's forms with the learned potential PET-MAD, 6 runs (233 to 235 atoms): 243 to 474 s each on 16 vCPUs (AMD EPYC).", "r²SCAN single point with a search for lower states in our DFT code, 6 runs (234 to 235 atoms): 191 to 1,253 s each on 16 vCPUs (AMD EPYC, AMD EPYC 9755, Intel Xeon, Intel Xeon 6975P-C).", "r²SCAN rough single points on the proposed forms in our DFT code, 14 runs (233 to 235 atoms): 39 to 583 s each on 16 vCPUs (AMD EPYC, AMD EPYC 9755, Intel Xeon, Intel Xeon 6975P-C).", "r²SCAN relaxation in our DFT code, 128 runs (233 to 234 atoms): 12 to 56 s each on one H100.", "relaxations with a learned potential, and not DFT, 24 runs (233 to 235 atoms): 5 to 18 s each on one shared H100.", "r²SCAN single point with a search for lower states in our DFT code, 15 runs (233 to 234 atoms): 14 to 44 s each on one H100.", "HSE06 relaxation in our DFT code, 4 runs (234 to 235 atoms): 419 to 1,246 s each on 16 vCPUs (AMD EPYC, AMD EPYC 9755).", "HSE06 single point with a search for lower states in our DFT code (234 atoms): 46 s on one H200.", "HSE06 relaxation in our DFT code, 19 runs (233 to 234 atoms): 18 to 32 s each on one H100.", "HSE06 single point with a search for lower states in our DFT code, 8 runs (233 to 234 atoms): 44 to 171 s each on one H100.", "HISS single point with a search for lower states in our DFT code, 8 runs (233 to 234 atoms): 57 to 94 s each on one H100.", "TASK single point with a search for lower states in our DFT code, 7 runs (233 to 234 atoms): 14 to 26 s each on one H100.", "TASK single point with a search for lower states in our DFT code (234 atoms): 209 s on 16 vCPUs (AMD EPYC).", "r²SCAN displacements of hydrogen in our DFT code (234 atoms): 1,458 s on 16 vCPUs (AMD EPYC 9755).", "HSE06 single point with a search for lower states in our DFT code, 3 runs (235 atoms): 846 to 2,137 s each on 32 vCPUs (AMD EPYC, Intel Xeon)."]}